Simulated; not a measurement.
{"formula": "Hf2V3Cr", "space_group": "R-3m", "property": "optical response and colour of a metal", "method": {"name": "r²SCAN", "program": "dft", "known_error": "In our tests on 21 metals, its reflectance near 633 nm missed the measured one by 4 percentage points in the median, but by 19 to 28 in copper, TiN and AuAl₂, and in an earlier test by 38 in VN."}, "notes": ["The spectrum is that of independent particles, without local fields or spin–orbit coupling. The free electrons' damping isn't calculated, but taken as 0.1 eV. The transitions between bands are smeared by 0.1 eV, and their lifetimes, which would smooth peaks and dips, are left out.", "A reflectance is a flat surface's at normal incidence, and the colour is that of its mirror reflection in daylight. They and ε are means over polarisations. The film is free-standing and has that mean ε, and the sunlight is AM1.5G. The sphere is far smaller than the wavelength, and a value for a range is a mean over photon energy.", "These are the figures of the magnetic order that is given, and can change much with that order. The plasma energy and colour can be far off if the moments are false.", "The lowest plasmon is taken as the first energy at which ε₁ rises through zero with an ε₂ under 2, or under 5 if that zero is sharp. The strongest peak of energy loss can lie far higher. Over 8 eV ε₁ often grazes zero, so the plasmon can be many eV wide, and another zero could have counted. Its energy hasn't been tested against measurement.", "The remaining notes are on the crystal's structure and ground state.", "r²SCAN puts the magnetic metals Cr, Fe and Co too low in energy beside many of their compounds, so one that has been made can seem unstable, most of all where that element is among its competing phases.", "r²SCAN can give a metal moments that are too large, or that the real one lacks, and can choose the wrong order."], "structure": {"cell": {"a": 5.195, "c": 12.655}, "sites": [["Hf", "6c", 0, 0, 0.3752], ["V", "9d", 0.5, 0, 0.5], ["Cr", "3a", 0, 0, 0]], "relaxed_in": "r²SCAN", "starting_structure": "a calculated one from the Alexandria database"}, "values": {"unscreened_plasma_energy_of_free_electrons_eV": 3.18, "polarisation_of_plasmon_and_onset": "none, as they are those of the mean ε", "lowest_plasmon_eV": 19.13, "interband_onset_eV": null, "reflectance_percent": {"450 nm": 56, "550 nm": 62, "633 nm": 64, "650 nm": 63}, "permittivity_at_633_nm": {"ε1": -1.6, "ε2": 37}, "interband_ε2": {"0.5 eV": 78, "0.75 eV": 40, "1 eV": 27, "1.25 eV": 26, "1.5 eV": 33, "2 eV": 35, "3 eV": 18, "5 eV": 7.8}, "plasmonic_quality_−ε1/ε2_at_633_nm": 0.04, "colour_CIELAB": {"L*": 83, "a*": 0, "b*": 5, "C*": 5}, "sunlight_absorbed_by_an_opaque_piece_percent": 40, "daylight_through_a_10_nm_film_percent": 15, "width_of_hyperbolic_range_eV": 0.0, "absorption_of_a_small_sphere_in_water_um2_per_um3": {"400 to 700 nm": 12, "700 to 1350 nm": 3.8}, "mean_interband_ε2_from_800_to_2500_nm": 36}, "ground_state": {"method": "r²SCAN", "program": "dft", "energy_above_hull_meV_per_atom": 10, "magnetic_order": "ferrimagnetic"}, "notes_on_the_results": {"notes": ["The free electrons' plasma energy is 3.18 eV (3.2 across c and 3.1 along c). The mean ε₁ first rises through zero at 0.99 eV, but with an ε₂ of 28 that is too damped to count as a plasmon. The lowest zero that is sharp, or has little loss, is the plasmon at 19.13 eV.", "Up to 8 eV, the mean ε₂ of the transitions between bands has a local peak of 38 at 1.8 eV. It is already over 1 at 0.3 eV, the lowest energy that is looked at, so no onset is given. A clear window, in which it stays under 1 just above the plasmon, is looked for only where the plasmon lies under 5 eV.", "At 633 nm, by axis, ε is −2.7 + 37i across c and 0.41 + 37i along c.", "The absorption of a small sphere of it in water has no strong, clear peak between 0.5 and 5 eV, but rises to 69 μm² per μm³ by 5 eV. The sphere's plasmon needs ε₁ near −3.5 and a small ε₂."]}, "run_times": {"this_property": ["r²SCAN single point with independent-particle optics (6 atoms, 1,024 k-points, 114 bands, k·p interpolation between the k-points, spin-polarised): 2.8 min on 4 vCPUs (AMD EPYC)."]}}